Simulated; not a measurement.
{"formula": "BiSCl", "space_group": "Pnma", "property": "relaxed structure and ground state", "method": {"name": "AM05", "program": "VASP 6.6.1", "in_general": "The crystal is relaxed with density functional theory in VASP, a plane-wave PAW code, using AM05, a GGA functional, with spin. DFT starts from a learned potential's guess (PET-MAD or PET-OMat) where that lies near the starting structure, and from the starting structure too where the guess goes far. A few collinear magnetic orders are tried wherever a moment survives, and the relaxation keeps the starting symmetry unless such an order lowers it. All this is at 0 K, for perfectly ordered crystals, without zero-point energy, spin–orbit coupling, a Hubbard U or long-range dispersion forces. VASP gives the energies, forces and stresses, and our own optimiser moves the atoms and the cell, with the stress corrected for the finite cutoff.", "caveats": ["Spin–orbit coupling, which is left out, may narrow this gap. In our tests on 266 insulators with bismuth, pooled over methods from PBE and r²SCAN to hybrids and G₀W₀, it took 0.45 eV off the gap in the median, and up to 1.7."]}, "structure": {"cell": {"a": 7.598, "b": 3.932, "c": 11.658}, "sites": [["Bi", "4c", 0.1047, 0.25, 0.128], ["S", "4c", 0.304, 0.25, 0.4801], ["Cl", "4c", 0.0782, 0.25, 0.7339]], "relaxed_in": "AM05", "starting_structure": "a measured one from the Crystallography Open Database", "before_relaxation": {"space_group": "Pnma", "cell": {"a": 7.751, "b": 3.995, "c": 9.992}, "sites": [["Bi", "4c", 0.1397, 0.25, 0.1323], ["S", "4c", 0.3214, 0.25, 0.4514], ["Cl", "4c", 0.0194, 0.25, 0.6927]]}}, "values": {"volume_Å3_per_atom": 29.02, "density_g_per_cm3": 5.27, "band_gap_eV": 1.8, "least_direct_gap_eV": 1.8, "magnetic_order": "none"}, "measured": ["Measured at an unlisted temperature: a = 7.751 Å, b = 3.995 Å and c = 9.992 Å (Voutsas and Rentzeperis, Zeitschrift für Kristallographie 152, 109, 1980; COD 8103601). The relaxed volume is 12.6% larger. In the measured cell, the relaxed fractional coordinates put every atom within 0.62 Å of its measured place."], "notes_on_the_results": {"notes": ["Relaxed BiSCl: space group Pnma, 12 atoms in the primitive cell, 29.02 Å³ per atom, 5.27 g/cm³", "Neighbours: Bi has 3 S (1 at 2.61 and 2 at 2.71 Å) and 4 Cl (2 at 2.90 and 2 at 3.35 Å). S has 3 Bi (1 at 2.61 and 2 at 2.71 Å). Cl has 4 Bi (2 at 2.90 and 2 at 3.35 Å, the nearest two 86° apart). The shortest Bi–Bi distance is 3.91 Å.", "The strongest bonds, judged by their lengths, form chains, and the shortest contact between those is Bi–Cl at 3.35 Å.", "DFT ends in this structure from a learned potential's guess, which lay near the starting structure.", "Elemental S couldn't be calculated in AM05, so there is no formation energy.", "Elemental Cl couldn't be calculated in AM05, so there is no formation energy.", "Magnetism: no moments survive from a start with parallel spins.", "Band gap (AM05): 1.80 eV, direct, at Γ. Spin–orbit coupling, which is left out, may narrow this gap. In our tests on 266 insulators with bismuth, pooled over methods from PBE and r²SCAN to hybrids and G₀W₀, it took 0.45 eV off the gap in the median, and up to 1.7."]}, "run_times": {"this_calculation": ["VASP, AM05 single point (12 atoms, 16 k-points, spin-polarised, light settings): 47 s on 16 vCPUs (AMD EPYC).", "The learned potential PET-OMat, finite-difference Hessian to precondition DFT's relaxation, 3 runs (12 atoms): 11 to 12 s each on 4 vCPUs (AMD EPYC), summing to 35 s.", "VASP, AM05 relaxation, 3 runs (12 atoms): from 85 s (16 k-points, 3 steps) to 6.0 min (16 k-points, 11 steps) on 16 vCPUs, summing to 12 min.", "VASP, AM05 single point with band energies (12 atoms, 24 k-points, bands at 79 k-points): 2.9 min on 16 vCPUs (AMD EPYC).", "Together these used 4.1 vCPU-hours."]}}